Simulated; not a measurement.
{"formula": "Sr3Au8Sn3", "space_group": "Pnnm", "property": "plasma frequency and Fermi velocity", "method": {"name": "r²SCAN", "program": "The DFT code and BoltzTraP2 26.3.1", "known_error": "In our tests on 28 metals, its plasma frequencies missed the measured ones by 13% in the median and were mostly too high, most of all in the magnets Fe and FeSn, at 1.7 and 2.6 times the measured."}, "notes": ["BoltzTraP2 interpolated the bands from 1015 irreducible k-points. The sums over the Fermi surface are at 300 K, without spin–orbit coupling. The plasma frequency is Drude's, unscreened. All electrons are taken to have one mean free path λ, which isn't calculated. Correlations that make electrons heavier are left out."], "values": {"plasma_frequency_eV": 3.04, "rms_fermi_velocity_1e5_m_per_s": 5.35, "resistivity_times_mean_free_path_1e-16_ohm_m2": 29.8, "lowest_plasma_frequency_eV": 2.05, "highest_plasma_frequency_eV": 4.06, "resistivity_times_mean_free_path_along_best_axis_1e-16_ohm_m2": 17.3, "resistivity_times_mean_free_path_along_worst_axis_1e-16_ohm_m2": 57.5}, "structure": {"cell": {"a": 9.699, "b": 14.358, "c": 4.69}, "sites": [["Sr", "2a", 0, 0, 0], ["Sr", "4g", 0.0054, 0.3038, 0], ["Au", "4g", 0.1961, 0.4972, 0], ["Au", "4g", 0.278, 0.1244, 0], ["Au", "4g", 0.2826, 0.8644, 0], ["Au", "4g", 0.3812, 0.3465, 0], ["Sn", "2d", 0, 0.5, 0.5], ["Sn", "4g", 0.3422, 0.6732, 0]], "relaxed_in": "r²SCAN", "starting_structure": "a measured one from the Crystallography Open Database"}, "ground_state": {"method": "r²SCAN", "program": "dft", "energy_above_hull_meV_per_atom": 0, "magnetic_order": "none"}, "notes_on_the_results": {"notes": ["The plasma frequency is 4.06 eV along c, 2.65 along a and 2.05 along b, with a root mean square of 3.04. On their own k-mesh, these sums have 0.29 states per eV and atom at the Fermi level.", "The resistivity times λ is 17.3 × 10⁻¹⁶ Ω m² along c, 39.2 along a and 57.5 along b, with a harmonic mean of 29.8."]}, "run_times": {"this_property": ["r²SCAN single point with band energies, 11 runs (28 atoms, 72 k-points): from 43 s (bands at 30 k-points) to 3.9 min (bands at 320 k-points) on 16 vCPUs (AMD EPYC), summing to 25 min.", "BoltzTraP2, band interpolation and Boltzmann transport, 5 runs (28 atoms, 13 bands): from 2 s (30 irreducible k-points) to 11 s (1,015 irreducible k-points) on 4 vCPUs (AMD EPYC), summing to 25 s.", "Together these used 6.8 vCPU-hours."]}}